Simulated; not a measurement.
{"formula": "HfPd6In5", "space_group": "Cmmm", "property": "orbital make-up of the electronic states", "method": {"name": "r²SCAN, with Löwdin's projections of the states", "program": "our DFT code", "known_error": "In our tests on 61 crystals, our DFT code and VASP agreed within 0.05 eV on a centre and 1 point on a share nine times in ten, but another choice of orbitals often changes a share by 10 to 60% of itself, and typically moves a centre by 0.1 eV, or by 0.3 for an early metal's d and 0.7 for a metal's p."}, "notes": ["Our DFT code projects the states on free atoms' orbitals, made orthogonal by Löwdin's method, and our own script averages over energy, so counts and shares are approximate.", "A shell's centre is the mean energy of the middle 80% of its filled states, over all its element's atoms, and its marks are the means around their 10% and 90% points. Its count includes its share of the bonds, so a formally empty shell has one too.", "Energies are from the Fermi level, and states are counted down to −12 eV, or −17 for Hf 5d, In 5s and In 5p. A shell may have gaps between its marks, so its centre is a mean and needn't be a level. Weight in a distant band can pull a mark far out, and the centre too.", "Densities of states are of both spins, and are converged to about 5%, except beside narrow peaks and in dips. Those at the Fermi level are averaged over about 0.1 eV, so beside a steep edge they take in its tail.", "The rest of the states lies in shells that aren't named, such as most elements' outer s, or in no orbital, as between the atoms. Most metals' empty p shells aren't projected on, so their neighbours' counts and shares take in part of that weight.", "These states are calculated without spin–orbit coupling, which would split Hf 5d and In 5p."], "values": {"filled_shells": {"Hf 5d": {"electrons_per_atom": 2.8, "centre_eV": -3.19, "lower_mark_eV": -6.0, "upper_mark_eV": -0.4}, "Pd 4d": {"electrons_per_atom": 9.3, "centre_eV": -3.52, "lower_mark_eV": -5.0, "upper_mark_eV": -2.1}, "In 5s": {"electrons_per_atom": 1.0, "centre_eV": -6.72, "lower_mark_eV": -8.9, "upper_mark_eV": -2.1}, "In 5p": {"electrons_per_atom": 2.2, "centre_eV": -3.74, "lower_mark_eV": -7.4, "upper_mark_eV": -0.7}}, "states_at_the_fermi_level_per_eV_per_atom": 0.32, "mean_states_per_eV_per_atom_in_ranges_from_the_fermi_level": {"−1.5 to 0 eV": 0.46, "−0.3 to 0 eV": 0.36, "0 to 0.3 eV": 0.3, "0 to 1.5 eV": 0.35}, "shares_at_the_fermi_level_percent": {"In 5p": 35, "Pd 4d": 27, "Hf 5d": 19, "In 5s": 10, "the rest": 9}, "states_at_the_fermi_level_per_eV_per_atom_of_its_element": {"Hf 5d": 0.71, "Pd 4d": 0.17, "In 5s": 0.072, "In 5p": 0.27}}, "structure": {"cell": {"a": 4.633, "b": 13.815, "c": 6.577}, "sites": [["Hf", "2a", 0, 0, 0], ["Pd", "4l", 0, 0.5, 0.2384], ["Pd", "8n", 0, 0.1641, 0.2479], ["In", "2d", 0, 0, 0.5], ["In", "4i", 0, 0.3324, 0], ["In", "4j", 0, 0.3357, 0.5]], "relaxed_in": "r²SCAN", "starting_structure": "a calculated one from the Alexandria database"}, "ground_state": {"method": "r²SCAN", "program": "our DFT code", "energy_above_hull_meV_per_atom": 37, "magnetic_order": "none"}, "notes_on_the_results": {"notes": ["Within 1.5 eV of the Fermi level the density of states, per eV and atom and averaged over about 0.1 eV, is highest (0.64) at −1.20 eV. It stays above half of that from −1.48 to −0.03 eV. Within 1.5 eV of the Fermi level it is lowest (0.26) at +0.75 eV."]}, "run_times": {"this_property": ["Our DFT code, r²SCAN single point with density of states (12 atoms, 384 k-points, 2,250-point k-mesh for the density of states): 57 s on 16 vCPUs (AMD EPYC)."]}}